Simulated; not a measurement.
{"formula": "Na4Cr3NpS8", "space_group": "R-3m", "property": "magnetic ground state among collinear orders", "method": {"name": "r²SCAN", "program": "dft", "known_error": "On compounds of Ce, Yb and the actinides in our tests, it told rightly whether a magnet has a net moment or is an antiferromagnet in 29 of 41, and gave moments to 30 of 43 that have no magnetic order."}, "notes": ["The moments are spins alone, and a site's is that within a sphere whose radius is about 0.4 of its atom's shortest bond.", "A label such as S1 counts that element's sites, in the structure's order.", "The values with spin–orbit coupling rest on a further run, with no atom moved and the spins started along c. All the others leave it out. A small change in an actinide's spin doesn't show that the coupling matters little.", "A partly filled 5f shell has several states in r²SCAN, and a calculation can end in one that is up to 0.1 eV per atom above the lowest, with another gap and another ranking of the magnetic orders.", "The moments on neptunium are the spins alone, without the orbital moment, which opposes the spin and is usually as large or larger. The real moments on neptunium, and their order, may be quite different, or they may vanish.", "r²SCAN puts the filled 5f levels of neptunium too high and the empty ones too low, so the real gap may be much wider than r²SCAN's."], "caution": "Some of these results are doubtful; see the notes after them.", "values": {"magnetic_order": "antiferromagnetic", "kind_of_order_is_decided_in_this_method": false, "net_moment_μB_per_formula_unit": 0.0, "site_moments_μB": {"Cr": [2.95, -2.95], "Np": [3.34, -3.34], "S1": [0.09, -0.09], "S2": [0.07, -0.07]}, "with_spin_orbit": {"sizes_of_spin_moments_μB": {"Cr": 2.96, "Np": 3.16}}, "without_it_on_the_same_k_points": {"sizes_of_spin_moments_μB": {"Cr": 2.95, "Np": 3.34}}, "list_of_orders": [{"order": "the ground state's order (spins opposed in none of the Cr–Cr pairs at 3.68 Å, none of the Cr–Np pairs at 3.68 Å and all of the Cr–Cr pairs at 6.93 Å)", "energy_meV_per_magnetic_atom": -0.6}, {"order": "parallel spins", "energy_meV_per_magnetic_atom": 0}, {"order": "spins opposed in 1/3 of the Cr–Cr pairs at 3.68 Å, 1/3 of the Cr–Np pairs at 3.68 Å and 1/3 of the Cr–Cr pairs at 6.93 Å", "energy_meV_per_magnetic_atom": 28}, {"order": "Cr opposed to Np (spins opposed in none of the Cr–Cr pairs at 3.68 Å, all of the Cr–Np pairs at 3.68 Å and none of the Cr–Cr pairs at 6.93 Å)", "energy_meV_per_magnetic_atom": 73}]}, "structure": {"cell": {"a": 7.374, "c": 19.755}, "sites": [["Na", "3a", 0, 0, 0], ["Na", "9e", 0.5, 0, 0], ["Cr", "9d", 0.5, 0, 0.5], ["Np", "3b", 0, 0, 0.5], ["S", "6c", 0, 0, 0.2311], ["S", "18h", 0.1546, 0.8454, 0.0945]], "relaxed_in": "r²SCAN", "starting_structure": "a calculated one from the Alexandria database"}, "ground_state": {"method": "r²SCAN", "program": "dft", "energy_above_hull_meV_per_atom": 55}, "notes_on_the_results": {"notes": ["By their coarse meshes of k-points, the list's energies can be several meV off.", "The magnetic order is undecided, since the lowest states are too close to rank with confidence. One of them has a net moment of 13.0 μB per formula unit, and the values are for another. Spins are parallel out to 6.39 Å, and opposed in all of the Cr–Cr pairs at 6.92 Å and in all of the Cr–Np pairs at 6.92 Å. The spins form alternating (001) layers, 6.6 Å apart.", "This is the lowest state found from ten collinear starts. The list's distances and energies, per Cr or Np atom, are from rougher runs with fewer k-points, on the structure relaxed from parallel spins. With the two compared states relaxed and with the full k-points, this state lies 0.6 meV per Cr or Np atom below parallel spins. The gap depends on the order: in r²SCAN and on the same k-points, another state, with a net moment of 13.0 μB per formula unit, has no gap. The list leaves out further states, from +39 up. In the list, the states at 0 and +73 are metals.", "The ground state's band edges weren't searched for again with spin–orbit coupling, so its gap with that may be too wide.", "A run with spin–orbit coupling can settle in several states, so it was started both afresh and from the saved density of a run without the coupling. The start from the density gives the values with the coupling, since it ended 140 meV per Np atom below the fresh start, which had a gap of 0.23 eV. These starts can't rule out a still lower state. Each run that read the density was on the DFT code, and its time includes a repeat of the run that saved it."]}}